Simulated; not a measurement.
{"series": "recombinative desorption, as the cover of the other sites changes (reaction: H* + H* → H₂(g); crystal: Ge; face: (001)-2×1; a guest atom: with one P atom as the first atom's partner in its dimer; at neighbouring atoms of two dimers in one row (Ge–H and Ge–H))", "what_changes": "the cover of the other sites", "about": "These values are gathered from the members' own records, and the series may have further members that aren't given here. A pair of members is compared in the methods that have both. The methods disagree on it if two put it in opposite orders, each by more than any stated margin, and it's otherwise too close to tell if one is within that margin. Signs are counted likewise. A percentage is null where the mean size is within the margin. Agreement between methods doesn't show that they're right.", "quantities": [{"quantity": "the barrier from the lowest earlier minimum on the surface to the saddle, in eV", "methods_and_checks": ["Plane-wave PAW DFT on slabs in the DFT code, with no zero-point terms. A learned potential proposed the structures, r²SCAN+rVV10 converged them, and any other method is a single point on those. This sort of step missed our check against measurements. Against 6 measured barriers to the desorption of H₂ from Si, Ge and diamond, and of HCl and HBr from Ge, with zero-point terms added and the lowest of our mechanisms for each, r²SCAN+rVV10 was off by 0.33 eV on average (15% of their mean size), and too high in 4. On the same structures the error was 0.34 eV (15%) in HSE06-D3(BJ), 0.43 eV (19%) in rev-vdW-DF2, 0.49 eV (21%) in RPBE. Of 8 differences over 0.3 eV between those cases, r²SCAN+rVV10 had the right sign in 8, and was off by 0.63 eV (39%) on average. Most of the references rest on desorption peaks with an assumed prefactor, and are uncertain by about 15%. The largest misses, on diamond, are each for one mechanism. RPBE has no dispersion term, so can put a state that dispersion binds, as it does a large adsorbed molecule, far too high. The methods' agreement is therefore also counted without it."], "members": [{"member": "H", "r²SCAN+rVV10": 1.64, "HSE06-D3(BJ)": 1.72, "rev-vdW-DF2": 1.33, "RPBE": 1.39}, {"member": "none", "r²SCAN+rVV10": 1.63, "HSE06-D3(BJ)": 1.71, "rev-vdW-DF2": 1.33, "RPBE": 1.39}], "agreement": {"margin": 0.03, "all methods but RPBE": {"on_each_member's_sign": {"agree": 2, "disagree": 0}, "on_each_pair's_order": {"agree": 0, "disagree": 0, "too_close_to_tell": 1}}, "all methods": {"on_each_member's_sign": {"agree": 2, "disagree": 0}, "on_each_pair's_order": {"agree": 0, "disagree": 0, "too_close_to_tell": 1}}, "HSE06-D3(BJ) against r²SCAN+rVV10": {"on_each_member's_sign": {"agree": 2, "disagree": 0}, "on_each_pair's_order": {"agree": 0, "disagree": 0, "too_close_to_tell": 1}, "mean_difference": 0.08, "mean_absolute_difference_as_percent_of_the_mean_size": 4.9, "mean_absolute_difference_in_changes_between_members_as_percent_of_their_mean_size": null}, "rev-vdW-DF2 against r²SCAN+rVV10": {"on_each_member's_sign": {"agree": 2, "disagree": 0}, "on_each_pair's_order": {"agree": 0, "disagree": 0, "too_close_to_tell": 1}, "mean_difference": -0.305, "mean_absolute_difference_as_percent_of_the_mean_size": 18.7, "mean_absolute_difference_in_changes_between_members_as_percent_of_their_mean_size": null}, "RPBE against r²SCAN+rVV10": {"on_each_member's_sign": {"agree": 2, "disagree": 0}, "on_each_pair's_order": {"agree": 0, "disagree": 0, "too_close_to_tell": 1}, "mean_difference": -0.245, "mean_absolute_difference_as_percent_of_the_mean_size": 15.0, "mean_absolute_difference_in_changes_between_members_as_percent_of_their_mean_size": null}}}, {"quantity": "the largest rise on the whole way from the reactants to the products, any desorption included, in eV", "methods_and_checks": ["Plane-wave PAW DFT on slabs in the DFT code, with no zero-point terms. A learned potential proposed the structures, r²SCAN+rVV10 converged them, and any other method is a single point on those. This sort of step missed our check against measurements. Against 6 measured barriers to the desorption of H₂ from Si, Ge and diamond, and of HCl and HBr from Ge, with zero-point terms added and the lowest of our mechanisms for each, r²SCAN+rVV10 was off by 0.33 eV on average (15% of their mean size), and too high in 4. On the same structures the error was 0.34 eV (15%) in HSE06-D3(BJ), 0.43 eV (19%) in rev-vdW-DF2, 0.49 eV (21%) in RPBE. Of 8 differences over 0.3 eV between those cases, r²SCAN+rVV10 had the right sign in 8, and was off by 0.63 eV (39%) on average. Most of the references rest on desorption peaks with an assumed prefactor, and are uncertain by about 15%. The largest misses, on diamond, are each for one mechanism. RPBE has no dispersion term, so can put a state that dispersion binds, as it does a large adsorbed molecule, far too high. The methods' agreement is therefore also counted without it."], "members": [{"member": "H", "r²SCAN+rVV10": 1.64, "HSE06-D3(BJ)": 1.72, "rev-vdW-DF2": 1.33, "RPBE": 1.39}, {"member": "none", "r²SCAN+rVV10": 1.63, "HSE06-D3(BJ)": 1.71, "rev-vdW-DF2": 1.33, "RPBE": 1.39}], "agreement": {"margin": 0.03, "all methods but RPBE": {"on_each_member's_sign": {"agree": 2, "disagree": 0}, "on_each_pair's_order": {"agree": 0, "disagree": 0, "too_close_to_tell": 1}}, "all methods": {"on_each_member's_sign": {"agree": 2, "disagree": 0}, "on_each_pair's_order": {"agree": 0, "disagree": 0, "too_close_to_tell": 1}}, "HSE06-D3(BJ) against r²SCAN+rVV10": {"on_each_member's_sign": {"agree": 2, "disagree": 0}, "on_each_pair's_order": {"agree": 0, "disagree": 0, "too_close_to_tell": 1}, "mean_difference": 0.08, "mean_absolute_difference_as_percent_of_the_mean_size": 4.9, "mean_absolute_difference_in_changes_between_members_as_percent_of_their_mean_size": null}, "rev-vdW-DF2 against r²SCAN+rVV10": {"on_each_member's_sign": {"agree": 2, "disagree": 0}, "on_each_pair's_order": {"agree": 0, "disagree": 0, "too_close_to_tell": 1}, "mean_difference": -0.305, "mean_absolute_difference_as_percent_of_the_mean_size": 18.7, "mean_absolute_difference_in_changes_between_members_as_percent_of_their_mean_size": null}, "RPBE against r²SCAN+rVV10": {"on_each_member's_sign": {"agree": 2, "disagree": 0}, "on_each_pair's_order": {"agree": 0, "disagree": 0, "too_close_to_tell": 1}, "mean_difference": -0.245, "mean_absolute_difference_as_percent_of_the_mean_size": 15.0, "mean_absolute_difference_in_changes_between_members_as_percent_of_their_mean_size": null}}}, {"quantity": "the reaction energy, in eV", "methods_and_checks": ["Plane-wave PAW DFT on slabs in the DFT code, with no zero-point terms. A learned potential proposed the structures, r²SCAN+rVV10 converged them, and any other method is a single point on those. This sort of step missed our check against measurements. Against 6 measured barriers to the desorption of H₂ from Si, Ge and diamond, and of HCl and HBr from Ge, with zero-point terms added and the lowest of our mechanisms for each, r²SCAN+rVV10 was off by 0.33 eV on average (15% of their mean size), and too high in 4. On the same structures the error was 0.34 eV (15%) in HSE06-D3(BJ), 0.43 eV (19%) in rev-vdW-DF2, 0.49 eV (21%) in RPBE. Of 8 differences over 0.3 eV between those cases, r²SCAN+rVV10 had the right sign in 8, and was off by 0.63 eV (39%) on average. Most of the references rest on desorption peaks with an assumed prefactor, and are uncertain by about 15%. The largest misses, on diamond, are each for one mechanism. RPBE has no dispersion term, so can put a state that dispersion binds, as it does a large adsorbed molecule, far too high. The methods' agreement is therefore also counted without it."], "members": [{"member": "H", "r²SCAN+rVV10": 1.51, "HSE06-D3(BJ)": 1.53, "rev-vdW-DF2": 1.04, "RPBE": 0.94}, {"member": "none", "note": "The program warned of one of its states in HSE06-D3(BJ).", "r²SCAN+rVV10": 1.39, "HSE06-D3(BJ)": 1.41, "rev-vdW-DF2": 0.94, "RPBE": 0.89}], "agreement": {"margin": 0.03, "all methods but RPBE": {"on_each_member's_sign": {"agree": 2, "disagree": 0}, "on_each_pair's_order": {"agree": 1, "disagree": 0}}, "all methods": {"on_each_member's_sign": {"agree": 2, "disagree": 0}, "on_each_pair's_order": {"agree": 1, "disagree": 0}}, "HSE06-D3(BJ) against r²SCAN+rVV10": {"on_each_member's_sign": {"agree": 2, "disagree": 0}, "on_each_pair's_order": {"agree": 1, "disagree": 0}, "mean_difference": 0.02, "mean_absolute_difference_as_percent_of_the_mean_size": 1.4, "mean_absolute_difference_in_changes_between_members_as_percent_of_their_mean_size": 0.0}, "rev-vdW-DF2 against r²SCAN+rVV10": {"on_each_member's_sign": {"agree": 2, "disagree": 0}, "on_each_pair's_order": {"agree": 1, "disagree": 0}, "mean_difference": -0.46, "mean_absolute_difference_as_percent_of_the_mean_size": 31.7, "mean_absolute_difference_in_changes_between_members_as_percent_of_their_mean_size": 16.7}, "RPBE against r²SCAN+rVV10": {"on_each_member's_sign": {"agree": 2, "disagree": 0}, "on_each_pair's_order": {"agree": 1, "disagree": 0}, "mean_difference": -0.535, "mean_absolute_difference_as_percent_of_the_mean_size": 36.9, "mean_absolute_difference_in_changes_between_members_as_percent_of_their_mean_size": 58.3}}}]}